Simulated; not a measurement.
{"material": "Mo₃S₄ on Si(111)", "family": "metallic compounds on silicon and germanium", "design": {"semiconductor": "Si", "face": "(111)", "contact": "Mo3S4"}, "name": "Mo₃S₄ on Si(111)", "semiconductor": "Si", "semiconductor_face": "(111)", "contact": "Mo3S4", "contact_structure": "relaxed from COD 1539033", "contact_space_group": "R-3", "spin": "none, so any magnetic order is left out", "terminating_element": null, "segregated_element": null, "method": "Periodic cells of alternating semiconductor and contact, each with two interfaces and its own orientation of the contact, which takes the strain. The learned potential PET-MAD chose each cell's endings and arrangement. Our DFT code then relaxed all but the semiconductor's middle in r²SCAN (PAW, 480 eV). A barrier joins r²SCAN's Fermi level to the bulk's HSE06 band edges through the electrostatic potential in that middle, with spin–orbit coupling in the valence edge. It and the interface energy are means of the cell's two interfaces. The interface energy is against the bulk semiconductor and the strained contact, whose strain energy is the learned potential's, at the chemical potentials given, which are in the middle of any range that is left free, and against the pure element for any added atoms. That with no reservoir has each cell at the potentials that favour it least, of those that the two crystals allow. A relaxation has settled once its forces are under 0.12 eV/Å and the next step promises under 0.03 eV, or once they are under 0.35 eV/Å and two steps have gained under 0.03 eV.", "check_against_measurements": {"summary": "This method failed its comparison with measurements on such contacts. Against published barriers of 12 compound contacts on Si and Ge, half of them sputtered nitrides and most with one reading, it was 0.30 eV off (root mean square). The difference between two contacts was 0.36 eV off, which is worse than the 0.26 eV of predicting none, and had the right sign in only 7 of 18 pairs that differ by 0.2 eV or more. Three of the nitrides, including the worst miss, had an amorphous layer at the interface, which the calculation lacks, but it fails without them too. SiGe and interface energies are unchecked. So these values are this method's, and aren't known to be a real contact's.", "properties": {}}, "notes": ["every interface is clean and at 0 K; the search lets the outer 3 to 4 Å of each crystal mix, which for a reactive metal can take up most or all of the contact, as that may be only 11 Å thick", "the search is short and can miss the lowest arrangement, and the barriers have no image lowering or band bending", "the k-mesh is shifted to leave out the zone's centre, so states at a band's very edge aren't sampled; a negative barrier means that the Fermi level lies in the band, and its size is rough", "VASP supplied the band edges' small steps from the k-mesh to the true extrema, and the spin–orbit shift"], "electron_barrier_eV": 0.42, "hole_barrier_eV": 0.7, "hse06_band_gap_eV": 1.12, "interface_energy_J_per_m2": 0.79, "interface_energy_with_no_reservoir_J_per_m2": 1.14, "values_are": "means over the cells", "cells_without_a_result": 0, "barrier_standard_error_eV": 0.09, "barrier_standard_error_is": "from the difference between a cell's two interfaces", "chemical_potentials_against_the_elements_eV": {"Si": 0.0, "Mo": -0.92, "S": -0.69}, "cells": [{"contact_face": "(11-2-3)", "contact_strains_percent": [5.6, 2.9], "area_angstrom2": 102.5, "formula": "Mo24S38Si128", "electron_barrier_eV": 0.45, "hole_barrier_eV": 0.67, "interface_energy_J_per_m2": 0.64, "k_mesh": [4, 2, 1], "largest_force_eV_per_angstrom": 0.101, "relaxation_settled": true, "thickest_mixed_layer_angstrom": 0.0, "contact_atoms": 62, "contact_atoms_over_3.6_angstrom_from_the_semiconductors": 42, "structure_from_the_learned_potential": {"lattice_angstrom": [[0.0, 6.662, 0.0], [-15.386, 0.0, 0.0], [-3.765, 1.26, 37.508]], "species": ["S", "Mo", "Mo", "S", "S", "S", "S", "Mo", "Mo", "Mo", "Mo", "S", "S", "S", "S", "S", "S", "Mo", "S", "Si", "Si", "Si", "Si", "Si", "Si", "Si", "Si", "Si", "Si", "Si", "Si", "Si", "Si", "Si", "Si", "Si", "Si", "Si", "Si", "Si", "Si", "Si", "Si", "Si", "Si", "Si", "Si", "Si", "Si", "Si", "Si", "Si", "Si", "Si", "Si", "Si", "Si", "Si", "Si", "Si", "Si", "Si", "Si", "Si", "Si", "Si", "Si", "Si", "Si", "Si", "Si", "Si", "Si", "Si", "Si", "Si", "Si", "Si", "Si", "Si", "Si", "Si", "Si", "Si", "Si", "Si", "Si", "Si", "Si", "Si", "Si", "Si", "Si", "Si", "Si", "Si", "Si", "Si", "Si", "Si", "Si", "Si", "Si", "Si", "Si", "Si", "Si", "Si", "Si", "Si", "Si", "Si", "Si", "Si", "Si", "Si", "Si", "Si", "Si", "Si", "Si", "Si", "Si", "Si", "Si", "Si", "Si", "Si", "Si", "Si", "Si", "Si", "Si", "Si", "Si", "Si", "Si", "Si", "Si", "Si", "Si", "Si", "Si", "Si", "Si", "Si", "Si", "S", "Mo", "S", "S", "S", "S", "S", "S", "Mo", "Mo", "Mo", "Mo", "S", "S", "S", "S", "Mo", "Mo", "S", "S", "S", "S", "Mo", "Mo", "Mo", "Mo", "S", "S", "S", "S", "Mo", "Mo", "S", "S", "S", "S", "Mo", "Mo", "Mo", "Mo", "S", "S", "S"], "cartesian_positions_angstrom": [[-1.544, 1.893, -16.271], [-3.898, 2.661, -16.052], [-2.381, 6.226, -16.077], [-4.747, 0.315, -15.983], [-0.242, 5.142, -15.87], [-8.723, 6.632, -15.657], [-10.026, 3.602, -15.242], [-4.277, 4.939, -14.716], [-1.833, 3.747, -14.733], [-8.095, 4.662, -14.414], [-10.558, 5.739, -14.341], [-3.777, 2.789, -13.56], [-0.09, 2.383, -13.57], [-12.845, 5.255, -13.518], [-7.33, 2.482, -13.471], [-2.318, 5.819, -13.507], [-10.684, 1.451, -13.426], [-8.497, 0.292, -13.319], [-6.172, 5.864, -13.282], [-9.68, 5.467, -11.612], [-15.374, 2.253, -11.488], [-13.3, 5.471, -11.458], [-11.396, 2.03, -11.416], [-3.809, 2.281, -11.406], [-1.921, 5.608, -11.368], [-7.656, 2.251, -11.348], [-5.806, 5.542, -11.176], [-15.286, 6.654, -10.732], [-13.375, 3.241, -10.702], [-9.596, 3.324, -10.631], [-1.876, 3.358, -10.612], [-7.777, 6.616, -10.582], [-3.839, 0.044, -10.593], [-5.724, 3.296, -10.524], [-11.47, 6.554, -10.509], [-15.364, 6.642, -8.33], [-13.43, 3.288, -8.31], [-9.618, 3.352, -8.266], [-1.911, 3.346, -8.252], [-7.751, 0.032, -8.226], [-3.843, 0.04, -8.235], [-11.538, 6.636, -8.187], [-5.754, 3.344, -8.19], [-15.348, 4.429, -7.489], [-1.891, 1.114, -7.477], [-13.47, 1.092, -7.465], [-7.702, 4.458, -7.462], [-5.786, 1.117, -7.454], [-3.824, 4.466, -7.453], [-11.544, 4.418, -7.447], [-9.648, 1.14, -7.441], [-5.77, 1.11, -5.104], [-7.693, 4.442, -5.104], [-1.923, 1.11, -5.104], [-3.846, 4.442, -5.104], [-13.462, 1.11, -5.104], [0.0, 4.442, -5.104], [-9.616, 1.11, -5.104], [-11.539, 4.442, -5.104], [-3.846, 2.221, -4.318], [-5.77, 5.552, -4.318], [0.0, 2.221, -4.318], [-1.923, 5.552, -4.318], [-11.539, 2.221, -4.318], [-13.462, 5.552, -4.318], [-7.693, 2.221, -4.318], [-9.616, 5.552, -4.318], [-3.846, 2.221, -1.963], [-5.77, 5.552, -1.963], [0.0, 2.221, -1.963], [-1.923, 5.552, -1.963], [-11.539, 2.221, -1.963], [-13.462, 5.552, -1.963], [-7.693, 2.221, -1.963], [-9.616, 5.552, -1.963], [-1.923, 3.331, -1.178], [-3.846, 0.0, -1.178], [-13.462, 3.331, -1.178], [0.0, 6.662, -1.178], [-9.616, 3.331, -1.178], [-11.539, 6.662, -1.178], [-5.77, 3.331, -1.178], [-7.693, 6.662, -1.178], [-1.923, 3.331, 1.178], [-3.846, 6.662, 1.178], [-13.462, 3.331, 1.178], [0.0, 6.662, 1.178], [-9.616, 3.331, 1.178], [-11.539, 6.662, 1.178], [-5.77, 3.331, 1.178], [-7.693, 6.662, 1.178], [0.0, 4.442, 1.963], [-1.923, 1.11, 1.963], [-11.539, 4.442, 1.963], [-13.462, 1.11, 1.963], [-7.693, 4.442, 1.963], [-9.616, 1.11, 1.963], [-3.846, 4.442, 1.963], [-5.77, 1.11, 1.963], [0.0, 4.442, 4.318], [-1.923, 1.11, 4.318], [-11.539, 4.442, 4.318], [-13.462, 1.11, 4.318], [-7.693, 4.442, 4.318], [-9.616, 1.11, 4.318], [-3.846, 4.442, 4.318], [-5.77, 1.11, 4.318], [-13.462, 5.552, 5.104], [0.0, 2.221, 5.104], [-9.616, 5.552, 5.104], [-11.539, 2.221, 5.104], [-5.77, 5.552, 5.104], [-7.693, 2.221, 5.104], [-1.923, 5.552, 5.104], [-3.846, 2.221, 5.104], [-3.816, 2.19, 7.442], [-1.92, 5.576, 7.448], [-9.638, 5.528, 7.453], [-7.675, 2.216, 7.456], [-5.762, 5.535, 7.462], [-15.379, 2.237, 7.466], [-11.569, 2.217, 7.478], [-13.499, 5.562, 7.491], [-7.709, 6.65, 8.191], [-1.926, 3.359, 8.185], [-9.618, 3.293, 8.237], [-5.71, 3.302, 8.231], [-11.552, 6.647, 8.252], [-3.847, 6.641, 8.266], [-0.033, 0.042, 8.31], [-13.483, 3.349, 8.33], [-1.991, 3.444, 10.506], [-7.738, 0.042, 10.524], [-9.622, 3.292, 10.593], [-5.676, 3.39, 10.588], [-11.586, 6.639, 10.613], [-3.867, 0.01, 10.629], [-0.089, 0.09, 10.702], [-13.56, 3.34, 10.732], [-7.654, 4.457, 11.174], [-5.804, 1.088, 11.347], [-11.54, 4.388, 11.366], [-9.652, 1.056, 11.405], [-2.067, 1.304, 11.412], [-0.157, 4.521, 11.457], [-13.476, 1.077, 11.486], [-3.772, 4.535, 11.625], [-7.285, 4.139, 13.282], [-4.973, 3.035, 13.32], [-2.789, 1.888, 13.419], [-6.145, 0.856, 13.466], [-11.14, 4.182, 13.51], [-0.593, 4.706, 13.525], [-13.377, 0.924, 13.568], [-9.685, 0.559, 13.562], [-2.896, 4.253, 14.335], [-5.352, 5.338, 14.397], [-11.62, 6.246, 14.741], [-9.183, 5.064, 14.715], [-3.418, 6.397, 15.221], [-4.734, 3.374, 15.648], [-13.218, 4.857, 15.88], [-8.715, 3.024, 15.988], [-11.084, 3.775, 16.078], [-9.554, 0.669, 16.054], [-7.344, 6.044, 16.038], [-11.9, 1.448, 16.267], [-1.431, 3.899, 16.359], [-0.181, 0.625, 16.349], [-11.588, 6.0, 17.416], [-9.113, 4.978, 17.381], [-2.08, 6.116, 17.298], [-15.036, 5.212, 17.515], [-11.003, 3.895, 18.468], [-9.709, 0.478, 18.433], [-3.801, 4.848, 18.468], [-14.634, 3.169, 18.841], [-1.645, 3.756, 18.748], [-0.208, 0.826, 18.757], [-2.601, 1.423, 18.669], [-13.432, 6.404, 19.04], [-7.515, 4.118, 19.078], [-6.221, 0.708, 19.04], [-2.205, 6.044, 19.994], [-15.161, 5.139, 20.209], [-8.11, 6.282, 20.13], [-5.639, 5.266, 20.099], [-1.673, 3.962, 21.151], [-0.417, 0.691, 21.148], [-9.873, 5.207, 21.47]]}, "structure_relaxed_in_r2scan": {"lattice_angstrom": [[0.0, 6.662, 0.0], [-15.386, 0.0, 0.0], [-3.775, 1.161, 37.599]], "species": ["S", "Mo", "Mo", "S", "S", "S", "S", "Mo", "Mo", "Mo", "Mo", "S", "S", "S", "S", "S", "S", "Mo", "S", "Si", "Si", "Si", "Si", "Si", "Si", "Si", "Si", "Si", "Si", "Si", "Si", "Si", "Si", "Si", "Si", "Si", "Si", "Si", "Si", "Si", "Si", "Si", "Si", "Si", "Si", "Si", "Si", "Si", "Si", "Si", "Si", "Si", "Si", "Si", "Si", "Si", "Si", "Si", "Si", "Si", "Si", "Si", "Si", "Si", "Si", "Si", "Si", "Si", "Si", "Si", "Si", "Si", "Si", "Si", "Si", "Si", "Si", "Si", "Si", "Si", "Si", "Si", "Si", "Si", "Si", "Si", "Si", "Si", "Si", "Si", "Si", "Si", "Si", "Si", "Si", "Si", "Si", "Si", "Si", "Si", "Si", "Si", "Si", "Si", "Si", "Si", "Si", "Si", "Si", "Si", "Si", "Si", "Si", "Si", "Si", "Si", "Si", "Si", "Si", "Si", "Si", "Si", "Si", "Si", "Si", "Si", "Si", "Si", "Si", "Si", "Si", "Si", "Si", "Si", "Si", "Si", "Si", "Si", "Si", "Si", "Si", "Si", "Si", "Si", "Si", "Si", "Si", "S", "Mo", "S", "S", "S", "S", "S", "S", "Mo", "Mo", "Mo", "Mo", "S", "S", "S", "S", "Mo", "Mo", "S", "S", "S", "S", "Mo", "Mo", "Mo", "Mo", "S", "S", "S", "S", "Mo", "Mo", "S", "S", "S", "S", "Mo", "Mo", "Mo", "Mo", "S", "S", "S"], "cartesian_positions_angstrom": [[-1.534, 1.902, -16.337], [-3.888, 2.741, -16.074], [-2.337, 6.182, -16.07], [-4.725, 0.338, -16.012], [-0.192, 5.094, -15.907], [-8.724, 6.614, -15.633], [-10.025, 3.563, -15.264], [-4.302, 5.014, -14.709], [-1.842, 3.743, -14.752], [-8.162, 4.674, -14.353], [-10.571, 5.693, -14.364], [-3.795, 2.87, -13.579], [-0.099, 2.39, -13.561], [-12.748, 5.043, -13.457], [-7.343, 2.45, -13.459], [-2.289, 5.812, -13.513], [-10.762, 1.441, -13.47], [-8.558, 0.274, -13.3], [-6.214, 5.847, -13.282], [-9.674, 5.463, -11.554], [-15.4, 2.252, -11.476], [-13.316, 5.458, -11.441], [-11.431, 2.021, -11.42], [-3.814, 2.289, -11.422], [-1.94, 5.601, -11.37], [-7.651, 2.271, -11.332], [-5.837, 5.551, -11.185], [-15.31, 6.651, -10.751], [-13.397, 3.232, -10.692], [-9.618, 3.301, -10.626], [-1.896, 3.357, -10.601], [-7.802, 6.626, -10.553], [-3.856, 0.045, -10.611], [-5.714, 3.307, -10.515], [-11.488, 6.545, -10.501], [-15.37, 6.632, -8.342], [-13.437, 3.272, -8.303], [-9.624, 3.346, -8.259], [-1.916, 3.35, -8.245], [-7.748, 0.046, -8.203], [-3.85, 0.053, -8.246], [-11.544, 6.63, -8.181], [-5.753, 3.356, -8.184], [-15.349, 4.423, -7.49], [-1.889, 1.114, -7.482], [-13.481, 1.08, -7.462], [-7.707, 4.459, -7.463], [-5.784, 1.126, -7.448], [-3.826, 4.479, -7.456], [-11.554, 4.407, -7.45], [-9.654, 1.136, -7.434], [-5.77, 1.11, -5.104], [-7.693, 4.442, -5.104], [-1.923, 1.11, -5.104], [-3.846, 4.442, -5.104], [-13.462, 1.11, -5.104], [0.0, 4.442, -5.104], [-9.616, 1.11, -5.104], [-11.539, 4.442, -5.104], [-3.846, 2.221, -4.318], [-5.77, 5.552, -4.318], [0.0, 2.221, -4.318], [-1.923, 5.552, -4.318], [-11.539, 2.221, -4.318], [-13.462, 5.552, -4.318], [-7.693, 2.221, -4.318], [-9.616, 5.552, -4.318], [-3.846, 2.221, -1.963], [-5.77, 5.552, -1.963], [0.0, 2.221, -1.963], [-1.923, 5.552, -1.963], [-11.539, 2.221, -1.963], [-13.462, 5.552, -1.963], [-7.693, 2.221, -1.963], [-9.616, 5.552, -1.963], [-1.923, 3.331, -1.178], [-3.846, 0.0, -1.178], [-13.462, 3.331, -1.178], [0.0, 6.662, -1.178], [-9.616, 3.331, -1.178], [-11.539, 6.662, -1.178], [-5.77, 3.331, -1.178], [-7.693, 6.662, -1.178], [-1.923, 3.331, 1.178], [-3.846, 6.662, 1.178], [-13.462, 3.331, 1.178], [0.0, 6.662, 1.178], [-9.616, 3.331, 1.178], [-11.539, 6.662, 1.178], [-5.77, 3.331, 1.178], [-7.693, 6.662, 1.178], [0.0, 4.442, 1.963], [-1.923, 1.11, 1.963], [-11.539, 4.442, 1.963], [-13.462, 1.11, 1.963], [-7.693, 4.442, 1.963], [-9.616, 1.11, 1.963], [-3.846, 4.442, 1.963], [-5.77, 1.11, 1.963], [0.0, 4.442, 4.318], [-1.923, 1.11, 4.318], [-11.539, 4.442, 4.318], [-13.462, 1.11, 4.318], [-7.693, 4.442, 4.318], [-9.616, 1.11, 4.318], [-3.846, 4.442, 4.318], [-5.77, 1.11, 4.318], [-13.462, 5.552, 5.104], [0.0, 2.221, 5.104], [-9.616, 5.552, 5.104], [-11.539, 2.221, 5.104], [-5.77, 5.552, 5.104], [-7.693, 2.221, 5.104], [-1.923, 5.552, 5.104], [-3.846, 2.221, 5.104], [-3.81, 2.199, 7.435], [-1.908, 5.588, 7.451], [-9.637, 5.518, 7.456], [-7.681, 2.207, 7.45], [-5.758, 5.538, 7.464], [-15.367, 2.25, 7.465], [-11.567, 2.214, 7.484], [-13.495, 5.557, 7.493], [-7.711, 6.64, 8.182], [-1.918, 3.364, 8.177], [-9.613, 3.283, 8.245], [-5.717, 3.288, 8.199], [-11.548, 6.64, 8.244], [-3.839, 6.65, 8.253], [-0.018, 0.055, 8.3], [-13.473, 3.35, 8.347], [-1.973, 3.45, 10.498], [-7.747, 0.028, 10.513], [-9.605, 3.29, 10.609], [-5.659, 3.37, 10.548], [-11.569, 6.64, 10.6], [-3.842, 0.032, 10.62], [-0.067, 0.095, 10.689], [-13.537, 3.339, 10.756], [-7.623, 4.446, 11.179], [-5.808, 1.063, 11.325], [-11.523, 4.396, 11.364], [-9.649, 1.045, 11.415], [-2.03, 1.312, 11.416], [-0.146, 4.533, 11.439], [-13.453, 1.075, 11.474], [-3.786, 4.534, 11.55], [-7.25, 4.15, 13.276], [-4.905, 3.061, 13.294], [-2.702, 1.894, 13.464], [-6.119, 0.885, 13.453], [-11.175, 4.191, 13.508], [-0.709, 4.946, 13.457], [-13.369, 0.947, 13.56], [-9.666, 0.468, 13.573], [-2.892, 4.305, 14.357], [-5.301, 5.324, 14.348], [-11.62, 6.26, 14.746], [-9.16, 4.988, 14.704], [-3.436, 6.434, 15.257], [-4.737, 3.384, 15.628], [-13.27, 4.912, 15.904], [-8.738, 3.003, 16.008], [-11.125, 3.823, 16.066], [-9.572, 0.6, 16.068], [-7.352, 6.045, 16.043], [-11.927, 1.44, 16.33], [-1.403, 3.856, 16.366], [-0.223, 0.676, 16.457], [-11.608, 5.995, 17.435], [-9.132, 4.954, 17.366], [-2.072, 6.068, 17.309], [-15.058, 5.198, 17.576], [-10.993, 3.92, 18.48], [-9.711, 0.425, 18.488], [-3.779, 4.796, 18.466], [-14.661, 3.157, 18.904], [-1.673, 3.662, 18.762], [-0.177, 0.846, 18.834], [-2.575, 1.349, 18.692], [-13.457, 6.373, 19.129], [-7.524, 4.078, 19.105], [-6.244, 0.584, 19.115], [-2.179, 5.97, 20.021], [-15.164, 5.101, 20.287], [-8.104, 6.211, 20.228], [-5.627, 5.172, 20.158], [-1.627, 3.83, 21.14], [-0.447, 0.649, 21.23], [-9.884, 5.118, 21.55]]}}, {"contact_face": "(11-2-3)", "contact_strains_percent": [5.6, 2.9], "area_angstrom2": 102.5, "formula": "Mo25S39Si127", "electron_barrier_eV": 0.26, "hole_barrier_eV": 0.86, "interface_energy_J_per_m2": 0.74, "rough_electron_barriers_at_the_semiconductors_upper_and_lower_faces_from_the_field_in_its_middle_eV": [0.4, 0.12], "k_mesh": [4, 2, 1], "largest_force_eV_per_angstrom": 0.068, "relaxation_settled": true, "thickest_mixed_layer_angstrom": 0.2, "contact_atoms": 64, "contact_atoms_over_3.6_angstrom_from_the_semiconductors": 42, "structure_from_the_learned_potential": {"lattice_angstrom": [[0.0, 6.662, 0.0], [-15.386, 0.0, 0.0], [1.985, -1.063, 37.758]], "species": ["S", "Mo", "Mo", "S", "S", "S", "S", "Mo", "Mo", "Mo", "Mo", "S", "S", "S", "S", "S", "Mo", "S", "S", "Mo", "Si", "Si", "Si", "Si", "Si", "Si", "S", "Si", "Si", "Si", "Si", "Si", "Si", "Si", "Si", "Si", "Si", "Si", "Si", "Si", "Si", "Si", "Si", "Si", "Si", "Si", "Si", "Si", "Si", "Si", "Si", "Si", "Si", "Si", "Si", "Si", "Si", "Si", "Si", "Si", "Si", "Si", "Si", "Si", "Si", "Si", "Si", "Si", "Si", "Si", "Si", "Si", "Si", "Si", "Si", "Si", "Si", "Si", "Si", "Si", "Si", "Si", "Si", "Si", "Si", "Si", "Si", "Si", "Si", "Si", "Si", "Si", "Si", "Si", "Si", "Si", "Si", "Si", "Si", "Si", "Si", "Si", "Si", "Si", "Si", "Si", "Si", "Si", "Si", "Si", "Si", "Si", "Si", "Si", "Si", "Si", "Si", "Si", "Si", "Si", "Si", "Si", "Si", "Si", "Si", "Si", "Si", "Si", "Si", "Si", "Si", "Si", "Si", "Si", "Si", "Si", "Si", "Si", "Si", "Si", "Si", "Si", "Si", "Si", "Si", "Si", "Si", "Si", "Mo", "S", "S", "S", "S", "S", "S", "S", "Mo", "Mo", "Mo", "Mo", "S", "S", "S", "S", "Mo", "Mo", "S", "S", "S", "S", "Mo", "Mo", "Mo", "Mo", "S", "S", "S", "S", "Mo", "Mo", "S", "S", "S", "S", "Mo", "Mo", "Mo", "Mo", "S", "S", "S"], "cartesian_positions_angstrom": [[-4.565, 6.609, -16.264], [-2.202, 5.907, -16.21], [-3.662, 2.271, -16.21], [-1.274, 1.578, -16.178], [-5.792, 3.378, -15.955], [-11.736, 5.636, -15.76], [-12.864, 2.327, -15.729], [-1.742, 3.6, -14.894], [-4.151, 4.708, -14.802], [-11.014, 3.487, -14.714], [-13.483, 4.406, -14.679], [-2.186, 5.668, -13.622], [-3.649, 2.572, -13.636], [-9.202, 4.875, -13.553], [-5.906, 5.909, -13.502], [-10.529, 1.372, -13.442], [-11.553, 5.583, -13.379], [-13.828, 6.533, -13.368], [-15.253, 2.907, -13.378], [-12.848, 2.376, -13.288], [-9.523, 5.35, -11.48], [-3.9, 2.276, -11.475], [-11.207, 2.041, -11.464], [-5.818, 5.621, -11.454], [-1.988, 5.672, -11.431], [-13.545, 5.73, -11.334], [-7.649, 2.206, -11.307], [-0.079, 2.462, -11.267], [-13.425, 3.429, -10.75], [-3.905, 0.065, -10.617], [-5.801, 3.382, -10.609], [-11.472, 6.553, -10.592], [-7.729, 0.014, -10.593], [-0.092, 0.17, -10.589], [-2.064, 3.467, -10.586], [-9.472, 3.256, -10.47], [-13.414, 3.315, -8.346], [-3.842, 0.038, -8.256], [-5.752, 3.331, -8.246], [-7.703, 6.658, -8.239], [-11.523, 6.589, -8.237], [-0.03, 0.023, -8.24], [-1.936, 3.373, -8.237], [-9.574, 3.284, -8.153], [-13.454, 1.101, -7.498], [-15.354, 4.439, -7.495], [-5.772, 1.112, -7.462], [-3.846, 4.479, -7.456], [-11.528, 4.391, -7.452], [-1.934, 1.146, -7.448], [-7.663, 4.437, -7.448], [-9.622, 1.062, -7.438], [-5.77, 1.11, -5.104], [-7.693, 4.442, -5.104], [-1.923, 1.11, -5.104], [-3.846, 4.442, -5.104], [-13.462, 1.11, -5.104], [0.0, 4.442, -5.104], [-9.616, 1.11, -5.104], [-11.539, 4.442, -5.104], [-3.846, 2.221, -4.318], [-5.77, 5.552, -4.318], [0.0, 2.221, -4.318], [-1.923, 5.552, -4.318], [-11.539, 2.221, -4.318], [-13.462, 5.552, -4.318], [-7.693, 2.221, -4.318], [-9.616, 5.552, -4.318], [-3.846, 2.221, -1.963], [-5.77, 5.552, -1.963], [0.0, 2.221, -1.963], [-1.923, 5.552, -1.963], [-11.539, 2.221, -1.963], [-13.462, 5.552, -1.963], [-7.693, 2.221, -1.963], [-9.616, 5.552, -1.963], [-1.923, 3.331, -1.178], [-3.846, 0.0, -1.178], [-13.462, 3.331, -1.178], [0.0, 6.662, -1.178], [-9.616, 3.331, -1.178], [-11.539, 6.662, -1.178], [-5.77, 3.331, -1.178], [-7.693, 6.662, -1.178], [-1.923, 3.331, 1.178], [-3.846, 6.662, 1.178], [-13.462, 3.331, 1.178], [0.0, 6.662, 1.178], [-9.616, 3.331, 1.178], [-11.539, 6.662, 1.178], [-5.77, 3.331, 1.178], [-7.693, 6.662, 1.178], [0.0, 4.442, 1.963], [-1.923, 1.11, 1.963], [-11.539, 4.442, 1.963], [-13.462, 1.11, 1.963], [-7.693, 4.442, 1.963], [-9.616, 1.11, 1.963], [-3.846, 4.442, 1.963], [-5.77, 1.11, 1.963], [0.0, 4.442, 4.318], [-1.923, 1.11, 4.318], [-11.539, 4.442, 4.318], [-13.462, 1.11, 4.318], [-7.693, 4.442, 4.318], [-9.616, 1.11, 4.318], [-3.846, 4.442, 4.318], [-5.77, 1.11, 4.318], [-13.462, 5.552, 5.104], [0.0, 2.221, 5.104], [-9.616, 5.552, 5.104], [-11.539, 2.221, 5.104], [-5.77, 5.552, 5.104], [-7.693, 2.221, 5.104], [-1.923, 5.552, 5.104], [-3.846, 2.221, 5.104], [-1.918, 5.559, 7.432], [-15.374, 2.236, 7.436], [-3.842, 2.156, 7.445], [-13.472, 5.577, 7.456], [-11.526, 2.245, 7.463], [-9.634, 5.564, 7.469], [-5.8, 5.501, 7.482], [-7.687, 2.216, 7.509], [-1.936, 3.33, 8.127], [-3.864, 6.582, 8.236], [-13.459, 3.354, 8.227], [-15.393, 0.034, 8.244], [-11.561, 0.031, 8.254], [-5.71, 3.271, 8.309], [-7.717, 6.645, 8.298], [-9.615, 3.358, 8.302], [-1.958, 3.351, 10.426], [-3.848, 6.516, 10.581], [-13.475, 3.398, 10.58], [-0.048, 0.058, 10.609], [-11.577, 0.101, 10.616], [-7.804, 6.663, 10.676], [-5.686, 3.297, 10.701], [-9.627, 3.396, 10.686], [-0.079, 4.463, 11.223], [-2.032, 1.174, 11.251], [-5.767, 0.882, 11.411], [-11.595, 4.556, 11.39], [-13.517, 1.202, 11.402], [-7.614, 4.406, 11.432], [-9.696, 1.2, 11.504], [-3.655, 4.405, 11.686], [-4.853, 2.678, 13.202], [-0.47, 4.697, 13.315], [-2.591, 1.546, 13.296], [-7.095, 3.84, 13.468], [-5.906, 0.478, 13.537], [-12.041, 4.665, 13.533], [-9.805, 1.21, 13.589], [-13.499, 1.61, 13.573], [-2.694, 3.895, 14.144], [-5.047, 4.972, 14.465], [-11.564, 2.585, 14.759], [-14.01, 3.744, 14.742], [-3.05, 5.912, 15.21], [-4.33, 2.79, 15.484], [-9.988, 3.996, 15.909], [-14.489, 5.792, 16.015], [-12.122, 5.087, 16.111], [-13.629, 1.477, 16.087], [-0.419, 2.72, 16.046], [-11.262, 0.744, 16.315], [-6.419, 5.104, 16.474], [-7.594, 1.692, 16.483], [-11.625, 2.866, 17.443], [-14.103, 3.842, 17.408], [-5.762, 2.901, 17.514], [-8.183, 3.779, 17.585], [-12.243, 4.97, 18.496], [-13.506, 1.697, 18.475], [-4.002, 4.151, 18.638], [-8.562, 5.844, 18.873], [-6.169, 5.226, 18.883], [-7.586, 1.519, 18.881], [-5.193, 0.91, 18.844], [-9.763, 2.579, 19.09], [-0.377, 4.651, 19.165], [-1.673, 1.383, 19.156], [-5.579, 2.954, 20.174], [-8.048, 3.888, 20.262], [-15.154, 2.477, 20.201], [-2.225, 3.481, 20.262], [-6.154, 5.043, 21.286], [-7.373, 1.741, 21.313], [-13.448, 3.718, 21.496]]}, "structure_relaxed_in_r2scan": {"lattice_angstrom": [[0.0, 6.662, 0.0], [-15.386, 0.0, 0.0], [1.937, -0.982, 37.751]], "species": ["S", "Mo", "Mo", "S", "S", "S", "S", "Mo", "Mo", "Mo", "Mo", "S", "S", "S", "S", "S", "Mo", "S", "S", "Mo", "Si", "Si", "Si", "Si", "Si", "Si", "S", "Si", "Si", "Si", "Si", "Si", "Si", "Si", "Si", "Si", "Si", "Si", "Si", "Si", "Si", "Si", "Si", "Si", "Si", "Si", "Si", "Si", "Si", "Si", "Si", "Si", "Si", "Si", "Si", "Si", "Si", "Si", "Si", "Si", "Si", "Si", "Si", "Si", "Si", "Si", "Si", "Si", "Si", "Si", "Si", "Si", "Si", "Si", "Si", "Si", "Si", "Si", "Si", "Si", "Si", "Si", "Si", "Si", "Si", "Si", "Si", "Si", "Si", "Si", "Si", "Si", "Si", "Si", "Si", "Si", "Si", "Si", "Si", "Si", "Si", "Si", "Si", "Si", "Si", "Si", "Si", "Si", "Si", "Si", "Si", "Si", "Si", "Si", "Si", "Si", "Si", "Si", "Si", "Si", "Si", "Si", "Si", "Si", "Si", "Si", "Si", "Si", "Si", "Si", "Si", "Si", "Si", "Si", "Si", "Si", "Si", "Si", "Si", "Si", "Si", "Si", "Si", "Si", "Si", "Si", "Si", "Si", "Mo", "S", "S", "S", "S", "S", "S", "S", "Mo", "Mo", "Mo", "Mo", "S", "S", "S", "S", "Mo", "Mo", "S", "S", "S", "S", "Mo", "Mo", "Mo", "Mo", "S", "S", "S", "S", "Mo", "Mo", "S", "S", "S", "S", "Mo", "Mo", "Mo", "Mo", "S", "S", "S"], "cartesian_positions_angstrom": [[-4.615, 6.684, -16.292], [-2.252, 5.872, -16.174], [-3.786, 2.4, -16.138], [-1.419, 1.594, -16.116], [-5.968, 3.527, -15.984], [-11.845, 5.712, -15.721], [-12.884, 2.489, -15.71], [-1.752, 3.581, -14.809], [-4.201, 4.753, -14.797], [-11.081, 3.628, -14.596], [-13.537, 4.486, -14.531], [-2.218, 5.651, -13.608], [-3.682, 2.617, -13.612], [-9.226, 5.01, -13.533], [-5.927, 5.994, -13.474], [-10.497, 1.462, -13.479], [-11.602, 5.758, -13.341], [-13.938, 6.739, -13.484], [-15.275, 3.058, -13.27], [-12.926, 2.304, -13.321], [-9.518, 5.438, -11.466], [-3.908, 2.279, -11.457], [-11.237, 2.109, -11.507], [-5.808, 5.652, -11.446], [-1.967, 5.636, -11.419], [-13.499, 5.627, -11.504], [-7.665, 2.24, -11.305], [-0.049, 2.408, -11.216], [-13.379, 3.386, -10.716], [-3.876, 0.049, -10.616], [-5.812, 3.393, -10.604], [-11.502, 6.6, -10.644], [-7.707, 0.047, -10.56], [-0.015, 0.081, -10.65], [-2.049, 3.428, -10.554], [-9.5, 3.312, -10.498], [-13.429, 3.293, -8.322], [-3.837, 0.038, -8.255], [-5.76, 3.343, -8.246], [-7.699, 6.678, -8.219], [-11.535, 6.599, -8.268], [-0.019, 0.0, -8.277], [-1.94, 3.364, -8.215], [-9.593, 3.3, -8.171], [-13.462, 1.085, -7.491], [-15.354, 4.43, -7.487], [-5.762, 1.121, -7.456], [-3.848, 4.476, -7.452], [-11.547, 4.399, -7.456], [-1.919, 1.128, -7.455], [-7.676, 4.443, -7.452], [-9.634, 1.071, -7.446], [-5.77, 1.11, -5.104], [-7.693, 4.442, -5.104], [-1.923, 1.11, -5.104], [-3.846, 4.442, -5.104], [-13.462, 1.11, -5.104], [0.0, 4.442, -5.104], [-9.616, 1.11, -5.104], [-11.539, 4.442, -5.104], [-3.846, 2.221, -4.318], [-5.77, 5.552, -4.318], [0.0, 2.221, -4.318], [-1.923, 5.552, -4.318], [-11.539, 2.221, -4.318], [-13.462, 5.552, -4.318], [-7.693, 2.221, -4.318], [-9.616, 5.552, -4.318], [-3.846, 2.221, -1.963], [-5.77, 5.552, -1.963], [0.0, 2.221, -1.963], [-1.923, 5.552, -1.963], [-11.539, 2.221, -1.963], [-13.462, 5.552, -1.963], [-7.693, 2.221, -1.963], [-9.616, 5.552, -1.963], [-1.923, 3.331, -1.178], [-3.846, 0.0, -1.178], [-13.462, 3.331, -1.178], [0.0, 6.662, -1.178], [-9.616, 3.331, -1.178], [-11.539, 6.662, -1.178], [-5.77, 3.331, -1.178], [-7.693, 6.662, -1.178], [-1.923, 3.331, 1.178], [-3.846, 6.662, 1.178], [-13.462, 3.331, 1.178], [0.0, 6.662, 1.178], [-9.616, 3.331, 1.178], [-11.539, 6.662, 1.178], [-5.77, 3.331, 1.178], [-7.693, 6.662, 1.178], [0.0, 4.442, 1.963], [-1.923, 1.11, 1.963], [-11.539, 4.442, 1.963], [-13.462, 1.11, 1.963], [-7.693, 4.442, 1.963], [-9.616, 1.11, 1.963], [-3.846, 4.442, 1.963], [-5.77, 1.11, 1.963], [0.0, 4.442, 4.318], [-1.923, 1.11, 4.318], [-11.539, 4.442, 4.318], [-13.462, 1.11, 4.318], [-7.693, 4.442, 4.318], [-9.616, 1.11, 4.318], [-3.846, 4.442, 4.318], [-5.77, 1.11, 4.318], [-13.462, 5.552, 5.104], [0.0, 2.221, 5.104], [-9.616, 5.552, 5.104], [-11.539, 2.221, 5.104], [-5.77, 5.552, 5.104], [-7.693, 2.221, 5.104], [-1.923, 5.552, 5.104], [-3.846, 2.221, 5.104], [-1.918, 5.568, 7.434], [-15.374, 2.241, 7.432], [-3.848, 2.162, 7.438], [-13.466, 5.583, 7.455], [-11.518, 2.25, 7.465], [-9.635, 5.559, 7.473], [-5.803, 5.506, 7.486], [-7.689, 2.209, 7.509], [-1.94, 3.332, 8.117], [-3.866, 6.59, 8.232], [-13.455, 3.355, 8.214], [-15.386, 0.04, 8.233], [-11.556, 0.034, 8.259], [-5.717, 3.263, 8.3], [-7.721, 6.639, 8.31], [-9.606, 3.359, 8.317], [-1.939, 3.34, 10.417], [-3.836, 6.517, 10.585], [-13.446, 3.385, 10.563], [-0.014, 0.07, 10.594], [-11.554, 0.089, 10.623], [-7.795, 6.661, 10.693], [-5.641, 3.295, 10.692], [-9.588, 3.386, 10.709], [-0.052, 4.462, 11.169], [-1.998, 1.162, 11.244], [-5.754, 0.878, 11.42], [-11.573, 4.54, 11.391], [-13.488, 1.2, 11.407], [-7.56, 4.4, 11.456], [-9.692, 1.196, 11.529], [-3.645, 4.384, 11.65], [-4.783, 2.68, 13.214], [-0.524, 4.761, 13.236], [-2.537, 1.488, 13.305], [-7.06, 3.814, 13.502], [-5.874, 0.465, 13.546], [-12.084, 4.693, 13.515], [-9.835, 1.236, 13.604], [-13.594, 1.694, 13.57], [-2.594, 3.833, 14.187], [-4.986, 4.864, 14.536], [-11.662, 2.613, 14.763], [-14.115, 3.847, 14.695], [-3.02, 5.836, 15.264], [-4.241, 2.703, 15.528], [-10.086, 3.991, 15.936], [-14.598, 5.859, 16.038], [-12.209, 5.074, 16.07], [-13.765, 1.597, 16.076], [-0.602, 2.851, 15.959], [-11.407, 0.784, 16.305], [-6.544, 5.263, 16.381], [-7.633, 1.786, 16.495], [-11.823, 2.896, 17.418], [-14.278, 3.898, 17.38], [-5.817, 3.105, 17.409], [-8.23, 3.919, 17.579], [-12.461, 5.01, 18.46], [-13.711, 1.781, 18.498], [-4.134, 4.382, 18.554], [-8.654, 5.998, 18.859], [-6.269, 5.49, 18.804], [-7.734, 1.644, 18.872], [-5.36, 1.138, 18.772], [-9.865, 2.732, 19.1], [-0.541, 4.747, 19.164], [-1.879, 1.594, 19.199], [-5.778, 3.188, 20.089], [-8.197, 4.068, 20.258], [-15.338, 2.595, 20.295], [-2.412, 3.644, 20.279], [-6.341, 5.319, 21.19], [-7.526, 1.946, 21.316], [-13.537, 3.795, 21.568]]}}, {"contact_face": "(11-23)", "contact_strains_percent": [5.6, 2.9], "area_angstrom2": 102.5, "formula": "Mo25S41Si128", "electron_barrier_eV": 0.55, "hole_barrier_eV": 0.57, "interface_energy_J_per_m2": 0.98, "rough_electron_barriers_at_the_semiconductors_upper_and_lower_faces_from_the_field_in_its_middle_eV": [0.78, 0.32], "k_mesh": [4, 2, 1], "largest_force_eV_per_angstrom": 0.102, "relaxation_settled": true, "thickest_mixed_layer_angstrom": 0.0, "contact_atoms": 66, "contact_atoms_over_3.6_angstrom_from_the_semiconductors": 45, "structure_from_the_learned_potential": {"lattice_angstrom": [[0.0, 6.662, 0.0], [-15.386, 0.0, 0.0], [-6.596, 0.627, 38.24]], "species": ["S", "S", "S", "Mo", "S", "Mo", "S", "Mo", "Mo", "Mo", "Mo", "S", "S", "S", "S", "S", "S", "S", "Mo", "S", "Si", "Si", "Si", "Si", "Si", "Si", "Si", "Si", "Si", "Si", "Si", "Si", "Si", "Si", "Si", "Si", "Si", "Si", "Si", "Si", "Si", "Si", "Si", "Si", "Si", "Si", "Si", "Si", "Si", "Si", "Si", "Si", "Si", "Si", "Si", "Si", "Si", "Si", "Si", "Si", "Si", "Si", "Si", "Si", "Si", "Si", "Si", "Si", "Si", "Si", "Si", "Si", "Si", "Si", "Si", "Si", "Si", "Si", "Si", "Si", "Si", "Si", "Si", "Si", "Si", "Si", "Si", "Si", "Si", "Si", "Si", "Si", "Si", "Si", "Si", "Si", "Si", "Si", "Si", "Si", "Si", "Si", "Si", "Si", "Si", "Si", "Si", "Si", "Si", "Si", "Si", "Si", "Si", "Si", "Si", "Si", "Si", "Si", "Si", "Si", "Si", "Si", "Si", "Si", "Si", "Si", "Si", "Si", "Si", "Si", "Si", "Si", "Si", "Si", "Si", "Si", "Si", "Si", "Si", "Si", "Si", "Si", "Si", "Si", "Si", "Si", "Si", "Si", "S", "S", "S", "S", "S", "S", "S", "Mo", "Mo", "Mo", "S", "Mo", "Mo", "S", "Mo", "S", "S", "S", "S", "Mo", "S", "Mo", "S", "Mo", "Mo", "S", "Mo", "S", "Mo", "S", "S", "S", "S", "S", "Mo", "S", "S", "Mo", "S", "Mo", "Mo", "S", "Mo", "S", "Mo", "S"], "cartesian_positions_angstrom": [[-14.666, 3.133, -16.342], [-10.022, 4.361, -16.201], [-5.68, 2.155, -16.3], [-7.81, 3.249, -15.972], [-0.562, 6.327, -15.837], [-3.53, 3.164, -15.548], [-6.78, 5.389, -15.508], [-1.23, 2.0, -15.37], [-2.476, 5.494, -14.536], [-0.107, 4.394, -14.439], [-9.913, 3.727, -13.997], [-3.22, 1.209, -14.096], [-8.004, 2.569, -13.536], [-11.692, 2.378, -13.579], [-13.607, 5.656, -13.559], [-9.932, 5.923, -13.435], [-4.314, 4.37, -13.471], [-15.196, 2.224, -13.364], [-2.196, 3.211, -13.17], [-6.738, 6.295, -12.405], [-1.723, 5.474, -11.741], [-5.166, 5.16, -11.619], [-13.495, 5.568, -11.459], [-11.592, 2.334, -11.405], [-7.79, 2.489, -11.347], [-3.737, 2.057, -11.356], [-9.818, 5.738, -11.301], [-0.012, 2.159, -11.22], [-7.902, 0.242, -10.689], [-3.552, 6.513, -10.658], [-5.675, 3.165, -10.572], [-15.381, 6.57, -10.608], [-9.714, 3.516, -10.56], [-11.704, 0.127, -10.567], [-13.494, 3.398, -10.57], [-1.913, 3.351, -10.535], [-7.642, 6.667, -8.31], [-3.797, 6.614, -8.297], [-0.009, 6.644, -8.253], [-5.752, 3.31, -8.231], [-9.638, 3.361, -8.216], [-11.562, 0.043, -8.226], [-13.461, 3.346, -8.226], [-1.912, 3.335, -8.199], [-7.682, 4.445, -7.484], [-5.72, 1.085, -7.483], [-9.59, 1.114, -7.484], [-1.919, 1.092, -7.464], [-3.84, 4.431, -7.45], [-11.555, 4.475, -7.446], [-13.485, 1.124, -7.448], [-15.377, 4.449, -7.44], [-5.77, 1.11, -5.104], [-7.693, 4.442, -5.104], [-1.923, 1.11, -5.104], [-3.846, 4.442, -5.104], [-13.462, 1.11, -5.104], [0.0, 4.442, -5.104], [-9.616, 1.11, -5.104], [-11.539, 4.442, -5.104], [-3.846, 2.221, -4.318], [-5.77, 5.552, -4.318], [0.0, 2.221, -4.318], [-1.923, 5.552, -4.318], [-11.539, 2.221, -4.318], [-13.462, 5.552, -4.318], [-7.693, 2.221, -4.318], [-9.616, 5.552, -4.318], [-3.846, 2.221, -1.963], [-5.77, 5.552, -1.963], [0.0, 2.221, -1.963], [-1.923, 5.552, -1.963], [-11.539, 2.221, -1.963], [-13.462, 5.552, -1.963], [-7.693, 2.221, -1.963], [-9.616, 5.552, -1.963], [-1.923, 3.331, -1.178], [-3.846, 0.0, -1.178], [-13.462, 3.331, -1.178], [0.0, 6.662, -1.178], [-9.616, 3.331, -1.178], [-11.539, 6.662, -1.178], [-5.77, 3.331, -1.178], [-7.693, 6.662, -1.178], [-1.923, 3.331, 1.178], [-3.846, 6.662, 1.178], [-13.462, 3.331, 1.178], [0.0, 6.662, 1.178], [-9.616, 3.331, 1.178], [-11.539, 6.662, 1.178], [-5.77, 3.331, 1.178], [-7.693, 6.662, 1.178], [0.0, 4.442, 1.963], [-1.923, 1.11, 1.963], [-11.539, 4.442, 1.963], [-13.462, 1.11, 1.963], [-7.693, 4.442, 1.963], [-9.616, 1.11, 1.963], [-3.846, 4.442, 1.963], [-5.77, 1.11, 1.963], [0.0, 4.442, 4.318], [-1.923, 1.11, 4.318], [-11.539, 4.442, 4.318], [-13.462, 1.11, 4.318], [-7.693, 4.442, 4.318], [-9.616, 1.11, 4.318], [-3.846, 4.442, 4.318], [-5.77, 1.11, 4.318], [-13.462, 5.552, 5.104], [0.0, 2.221, 5.104], [-9.616, 5.552, 5.104], [-11.539, 2.221, 5.104], [-5.77, 5.552, 5.104], [-7.693, 2.221, 5.104], [-1.923, 5.552, 5.104], [-3.846, 2.221, 5.104], [-1.903, 5.553, 7.444], [-3.854, 2.256, 7.453], [-11.557, 2.187, 7.463], [-5.783, 5.584, 7.452], [-7.723, 2.234, 7.457], [-9.621, 5.534, 7.456], [-15.379, 2.212, 7.482], [-13.467, 5.528, 7.486], [-3.823, 0.021, 8.172], [-5.804, 3.363, 8.22], [-1.917, 3.346, 8.258], [-9.662, 3.316, 8.26], [-7.717, 0.021, 8.253], [-11.529, 6.623, 8.268], [-13.449, 3.305, 8.295], [-0.004, 6.651, 8.304], [-3.829, 0.084, 10.504], [-5.857, 3.404, 10.572], [-1.941, 3.372, 10.62], [-9.722, 3.322, 10.628], [-11.512, 6.549, 10.634], [-7.708, 0.068, 10.617], [-13.426, 3.299, 10.672], [-0.032, 6.64, 10.688], [-3.919, 4.527, 11.258], [-7.822, 4.506, 11.326], [-13.42, 1.019, 11.358], [-5.728, 1.178, 11.293], [-9.661, 1.108, 11.433], [-15.352, 4.388, 11.49], [-1.961, 1.178, 11.469], [-11.565, 4.394, 11.689], [-3.758, 4.588, 13.398], [-8.112, 4.488, 13.455], [-13.453, 0.495, 13.448], [-5.435, 0.994, 13.358], [-15.065, 4.06, 13.55], [-9.702, 1.268, 13.66], [-2.023, 1.378, 13.59], [-12.782, 4.847, 14.149], [-10.357, 3.809, 14.228], [-3.914, 2.536, 14.574], [-6.104, 3.051, 15.347], [-11.605, 0.356, 15.057], [-9.248, 5.92, 15.192], [-12.233, 2.818, 15.397], [-4.787, 5.095, 15.704], [-6.843, 6.472, 15.97], [-2.52, 3.895, 16.065], [-13.515, 5.868, 16.208], [-9.155, 3.76, 16.395], [-11.33, 4.804, 16.472], [-3.793, 0.656, 16.322], [-6.808, 4.358, 17.219], [-10.311, 0.27, 17.101], [-4.491, 2.996, 17.268], [-5.604, 0.049, 18.087], [-15.124, 2.753, 18.012], [-3.259, 5.354, 17.837], [-6.476, 2.38, 18.66], [-13.961, 4.857, 18.508], [-0.789, 5.78, 18.708], [-3.181, 3.575, 19.338], [-11.751, 3.788, 18.779], [-7.599, 5.644, 19.066], [-1.907, 1.916, 21.156], [-5.437, 4.414, 19.475], [-12.962, 0.263, 19.385], [-4.972, 6.737, 20.534], [-0.707, 3.731, 20.036], [-3.519, 0.592, 19.238], [-13.643, 2.648, 19.912], [-14.796, -0.612, 20.775], [-9.039, 2.789, 20.784], [-12.445, 4.977, 20.797], [0.081, 1.703, 21.584], [-8.051, 4.896, 21.473], [-10.211, 5.986, 21.54]]}, "structure_relaxed_in_r2scan": {"lattice_angstrom": [[0.0, 6.662, 0.0], [-15.386, 0.0, 0.0], [-6.42, 0.675, 38.311]], "species": ["S", "S", "S", "Mo", "S", "Mo", "S", "Mo", "Mo", "Mo", "Mo", "S", "S", "S", "S", "S", "S", "S", "Mo", "S", "Si", "Si", "Si", "Si", "Si", "Si", "Si", "Si", "Si", "Si", "Si", "Si", "Si", "Si", "Si", "Si", "Si", "Si", "Si", "Si", "Si", "Si", "Si", "Si", "Si", "Si", "Si", "Si", "Si", "Si", "Si", "Si", "Si", "Si", "Si", "Si", "Si", "Si", "Si", "Si", "Si", "Si", "Si", "Si", "Si", "Si", "Si", "Si", "Si", "Si", "Si", "Si", "Si", "Si", "Si", "Si", "Si", "Si", "Si", "Si", "Si", "Si", "Si", "Si", "Si", "Si", "Si", "Si", "Si", "Si", "Si", "Si", "Si", "Si", "Si", "Si", "Si", "Si", "Si", "Si", "Si", "Si", "Si", "Si", "Si", "Si", "Si", "Si", "Si", "Si", "Si", "Si", "Si", "Si", "Si", "Si", "Si", "Si", "Si", "Si", "Si", "Si", "Si", "Si", "Si", "Si", "Si", "Si", "Si", "Si", "Si", "Si", "Si", "Si", "Si", "Si", "Si", "Si", "Si", "Si", "Si", "Si", "Si", "Si", "Si", "Si", "Si", "Si", "S", "S", "S", "S", "S", "S", "S", "Mo", "Mo", "Mo", "S", "Mo", "Mo", "S", "Mo", "S", "S", "S", "S", "Mo", "S", "Mo", "S", "Mo", "Mo", "S", "Mo", "S", "Mo", "S", "S", "S", "S", "S", "Mo", "S", "S", "Mo", "S", "Mo", "Mo", "S", "Mo", "S", "Mo", "S"], "cartesian_positions_angstrom": [[-14.676, 3.167, -16.378], [-9.95, 4.186, -16.109], [-5.671, 2.092, -16.325], [-7.79, 3.119, -15.891], [-0.612, 6.343, -15.78], [-3.581, 3.167, -15.481], [-6.832, 5.278, -15.494], [-1.202, 2.057, -15.32], [-2.492, 5.479, -14.479], [-0.101, 4.424, -14.429], [-9.904, 3.706, -13.912], [-3.263, 1.22, -14.044], [-7.99, 2.506, -13.494], [-11.702, 2.37, -13.565], [-13.562, 5.688, -13.545], [-9.99, 5.913, -13.413], [-4.319, 4.286, -13.421], [-15.117, 2.258, -13.389], [-2.122, 3.218, -13.116], [-6.772, 6.271, -12.409], [-1.72, 5.501, -11.78], [-5.189, 5.174, -11.604], [-13.511, 5.582, -11.452], [-11.623, 2.316, -11.394], [-7.799, 2.464, -11.308], [-3.763, 2.065, -11.408], [-9.831, 5.743, -11.282], [-0.031, 2.193, -11.237], [-7.906, 0.214, -10.669], [-3.544, 6.525, -10.681], [-5.684, 3.169, -10.572], [-15.401, 6.599, -10.612], [-9.737, 3.508, -10.566], [-11.718, 0.115, -10.546], [-13.515, 3.404, -10.562], [-1.934, 3.384, -10.544], [-7.638, 6.663, -8.307], [-3.793, 6.62, -8.311], [-0.012, 6.647, -8.26], [-5.757, 3.296, -8.23], [-9.638, 3.356, -8.219], [-11.572, 0.038, -8.213], [-13.466, 3.345, -8.221], [-1.925, 3.323, -8.203], [-7.684, 4.44, -7.482], [-5.717, 1.075, -7.478], [-9.597, 1.104, -7.487], [-1.92, 1.085, -7.461], [-3.847, 4.429, -7.453], [-11.556, 4.465, -7.443], [-13.492, 1.122, -7.443], [-15.386, 4.446, -7.446], [-5.77, 1.11, -5.104], [-7.693, 4.442, -5.104], [-1.923, 1.11, -5.104], [-3.846, 4.442, -5.104], [-13.462, 1.11, -5.104], [0.0, 4.442, -5.104], [-9.616, 1.11, -5.104], [-11.539, 4.442, -5.104], [-3.846, 2.221, -4.318], [-5.77, 5.552, -4.318], [0.0, 2.221, -4.318], [-1.923, 5.552, -4.318], [-11.539, 2.221, -4.318], [-13.462, 5.552, -4.318], [-7.693, 2.221, -4.318], [-9.616, 5.552, -4.318], [-3.846, 2.221, -1.963], [-5.77, 5.552, -1.963], [0.0, 2.221, -1.963], [-1.923, 5.552, -1.963], [-11.539, 2.221, -1.963], [-13.462, 5.552, -1.963], [-7.693, 2.221, -1.963], [-9.616, 5.552, -1.963], [-1.923, 3.331, -1.178], [-3.846, 0.0, -1.178], [-13.462, 3.331, -1.178], [0.0, 6.662, -1.178], [-9.616, 3.331, -1.178], [-11.539, 6.662, -1.178], [-5.77, 3.331, -1.178], [-7.693, 6.662, -1.178], [-1.923, 3.331, 1.178], [-3.846, 6.662, 1.178], [-13.462, 3.331, 1.178], [0.0, 6.662, 1.178], [-9.616, 3.331, 1.178], [-11.539, 6.662, 1.178], [-5.77, 3.331, 1.178], [-7.693, 6.662, 1.178], [0.0, 4.442, 1.963], [-1.923, 1.11, 1.963], [-11.539, 4.442, 1.963], [-13.462, 1.11, 1.963], [-7.693, 4.442, 1.963], [-9.616, 1.11, 1.963], [-3.846, 4.442, 1.963], [-5.77, 1.11, 1.963], [0.0, 4.442, 4.318], [-1.923, 1.11, 4.318], [-11.539, 4.442, 4.318], [-13.462, 1.11, 4.318], [-7.693, 4.442, 4.318], [-9.616, 1.11, 4.318], [-3.846, 4.442, 4.318], [-5.77, 1.11, 4.318], [-13.462, 5.552, 5.104], [0.0, 2.221, 5.104], [-9.616, 5.552, 5.104], [-11.539, 2.221, 5.104], [-5.77, 5.552, 5.104], [-7.693, 2.221, 5.104], [-1.923, 5.552, 5.104], [-3.846, 2.221, 5.104], [-1.896, 5.552, 7.44], [-3.842, 2.259, 7.452], [-11.55, 2.185, 7.456], [-5.777, 5.586, 7.452], [-7.724, 2.236, 7.457], [-9.615, 5.535, 7.458], [-15.368, 2.204, 7.477], [-13.465, 5.532, 7.489], [-3.817, 0.018, 8.155], [-5.796, 3.359, 8.199], [-1.903, 3.34, 8.241], [-9.66, 3.314, 8.257], [-7.709, 0.022, 8.247], [-11.521, 6.622, 8.265], [-13.44, 3.302, 8.279], [-0.009, 6.651, 8.307], [-3.794, 0.048, 10.478], [-5.852, 3.392, 10.547], [-1.902, 3.373, 10.6], [-9.743, 3.342, 10.628], [-11.512, 6.552, 10.63], [-7.701, 0.06, 10.616], [-13.427, 3.301, 10.649], [-0.029, 6.643, 10.697], [-3.898, 4.494, 11.22], [-7.819, 4.492, 11.31], [-13.419, 1.024, 11.348], [-5.692, 1.149, 11.214], [-9.658, 1.118, 11.426], [-15.333, 4.392, 11.479], [-1.968, 1.187, 11.433], [-11.591, 4.402, 11.682], [-3.792, 4.679, 13.37], [-8.17, 4.505, 13.436], [-13.479, 0.461, 13.435], [-5.612, 1.349, 13.316], [-15.051, 3.948, 13.524], [-9.72, 1.29, 13.652], [-2.144, 1.431, 13.571], [-12.805, 4.821, 14.181], [-10.416, 3.84, 14.205], [-3.969, 2.644, 14.522], [-6.112, 3.116, 15.467], [-11.608, 0.337, 15.012], [-9.228, 5.921, 15.23], [-12.262, 2.824, 15.436], [-4.812, 5.195, 15.786], [-6.866, 6.539, 16.011], [-2.537, 3.908, 16.083], [-13.527, 5.912, 16.245], [-9.142, 3.754, 16.392], [-11.305, 4.83, 16.44], [-3.734, 0.671, 16.341], [-6.812, 4.428, 17.305], [-10.309, 0.311, 17.069], [-4.472, 3.018, 17.245], [-5.589, 0.092, 18.106], [-15.029, 2.853, 18.088], [-3.205, 5.329, 17.885], [-6.417, 2.428, 18.69], [-13.81, 4.933, 18.533], [-0.725, 5.717, 18.83], [-3.15, 3.454, 19.304], [-11.677, 3.82, 18.774], [-7.553, 5.7, 19.175], [-1.785, 1.868, 21.362], [-5.346, 4.466, 19.458], [-12.892, 0.284, 19.489], [-4.976, 6.644, 20.514], [-0.646, 3.632, 20.141], [-3.466, 0.522, 19.287], [-13.551, 2.719, 20.01], [-14.692, -0.661, 20.866], [-8.901, 2.84, 20.961], [-12.336, 4.954, 20.844], [0.228, 1.65, 21.696], [-7.941, 4.954, 21.636], [-10.126, 5.995, 21.628]]}}], "notes_on_the_results": {"notes": ["the search could add or remove atoms at the chemical potentials given, as if from a reservoir, and the interface energy includes what that gained; had the two crystals been their only source, with pure elements left over, the same cells would give 1.14 J/m², or less if those elements reacted in turn"]}, "run_times": ["structure search with the learned potential PET-MAD, 4 runs (190 to 194 atoms): 923 to 1,151 s each on 16 vCPUs (AMD EPYC).", "r²SCAN relaxation in our DFT code, 3 runs (190 to 194 atoms): 293 to 1,167 s each on 16 vCPUs (AMD EPYC, Intel Xeon).", "r²SCAN single point in our DFT code (190 atoms): 575 s on 16 vCPUs (AMD EPYC).", "r²SCAN single point in our DFT code, 2 runs (191 to 194 atoms): 113 to 258 s each on 16 vCPUs (AMD EPYC, Intel Xeon)."]}